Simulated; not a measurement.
{"formula": "Ba3In3Sn8", "space_group": "Immm", "property": "optical response and colour of a metal", "method": {"name": "r²SCAN", "program": "dft", "known_error": "In our tests on 21 metals, its reflectance near 633 nm missed the measured one by 4 percentage points in the median, but by 19 to 28 in copper, TiN and AuAl₂, and in an earlier test by 38 in VN."}, "notes": ["The spectrum is that of independent particles, without local fields or spin–orbit coupling. The free electrons' damping isn't calculated, but taken as 0.1 eV. The transitions between bands are smeared by 0.1 eV, and their lifetimes, which would smooth peaks and dips, are left out.", "A reflectance is a flat surface's at normal incidence, and the colour is that of its mirror reflection in daylight. They and ε are means over polarisations. The film is free-standing and has that mean ε, and the sunlight is AM1.5G. The sphere is far smaller than the wavelength, and a value for a range is a mean over photon energy. The dip is the lowest clear local minimum from 390 to 750 nm, and its place is only rough.", "The lowest plasmon is taken as the first energy at which ε₁ rises through zero with an ε₂ under 2, or under 5 if that zero is sharp. The strongest peak of energy loss can lie far higher. Over 8 eV ε₁ often grazes zero, so the plasmon can be many eV wide, and another zero could have counted. Its energy hasn't been tested against measurement.", "The remaining notes are on the crystal's structure and ground state.", "r²SCAN puts grey tin, the reference for Sn, about 0.1 eV per atom too far below white tin, the metal (against the real difference in Mehl et al., arXiv:2010.07168). So a metal's formation energy can be about 0.1 eV too high for each Sn atom, as our fit to measured intermetallics also finds, with a wide scatter. That changes its energy above the hull only where elemental Sn is a competing phase."], "structure": {"cell": {"a": 5.196, "b": 11.633, "c": 14.73}, "sites": [["Ba", "2a", 0, 0, 0], ["Ba", "4i", 0, 0, 0.3061], ["In", "2d", 0.5, 0, 0.5], ["In", "4h", 0, 0.1868, 0.5], ["Sn", "8l", 0, 0.2773, 0.1489], ["Sn", "8l", 0, 0.3612, 0.3467]], "relaxed_in": "r²SCAN", "starting_structure": "a calculated one from the Alexandria database"}, "values": {"unscreened_plasma_energy_of_free_electrons_eV": 3.83, "least_unscreened_plasma_energy_over_polarisations_eV": 2.95, "polarisation_of_plasmon_and_onset": "along a", "lowest_plasmon_eV": 11.12, "interband_onset_eV": null, "reflectance_percent": {"450 nm": 60, "550 nm": 62, "633 nm": 65, "650 nm": 66}, "permittivity_at_633_nm": {"ε1": -9.3, "ε2": 21}, "dip_in_reflectance": {"wavelength_nm": 480, "reflectance_percent": 59}, "interband_ε2": {"0.5 eV": 77, "0.75 eV": 57, "1 eV": 48, "1.25 eV": 38, "1.5 eV": 31, "2 eV": 20, "3 eV": 15, "5 eV": 4.2}, "plasmonic_quality_−ε1/ε2_at_633_nm": 0.45, "colour_CIELAB": {"L*": 83, "a*": 1, "b*": 2, "C*": 2}, "sunlight_absorbed_by_an_opaque_piece_percent": 33, "daylight_through_a_10_nm_film_percent": 22, "width_of_hyperbolic_range_eV": 0.0, "absorption_of_a_small_sphere_in_water_um2_per_um3": {"400 to 700 nm": 14, "700 to 1350 nm": 3.9}, "mean_interband_ε2_from_800_to_2500_nm": 48}, "ground_state": {"method": "r²SCAN", "program": "dft", "energy_above_hull_meV_per_atom": 91, "magnetic_order": "none"}, "notes_on_the_results": {"notes": ["The free electrons' plasma energy is 3.83 eV (4.5 along a, 3.0 along b and 3.9 along c). The plasmon is given for light polarised along a, where the crystal conducts best. With the transitions between bands, the lowest plasmon lies at 11.12 eV, where that polarisation's ε₁ rises through zero and ε₂, with the free electrons' part, is 0.35.", "For light polarised along a, the ε₂ of the transitions between bands is already over 1 at 0.3 eV, the lowest energy that is looked at, so no onset is given. A clear window, in which it stays under 1 just above the plasmon, is looked for only where the plasmon lies under 5 eV.", "At 633 nm, depending on the polarisation, it reflects 69% along a, 60% along b and 64% along c, a contrast of 9 points.", "The absorption of a small sphere of it in water has no strong, clear peak between 0.5 and 5 eV, but rises to 104 μm² per μm³ by 5 eV. The sphere's plasmon needs ε₁ near −3.5 and a small ε₂.", "From 0.65 eV to 1.08 eV, ε₁ is negative for one polarisation and positive for another. But to count as hyperbolic it has to be larger in size than ε₂ in both, and no such range is 0.05 eV wide. Within that stretch it comes nearest at 0.83 eV, where ε is −37 + 62i along a, 7.4 + 51i along b and −17 + 55i along c."]}, "run_times": {"this_property": ["r²SCAN single point with independent-particle optics (14 atoms, 135 k-points, 227 bands, k·p interpolation between the k-points): 2.6 min on 4 vCPUs (AMD EPYC)."]}}